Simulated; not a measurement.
{"material": "amorphous Hf₀.₈Al₀.₂O₁.₆₃N₀.₁₈ on 4H-SiC", "family": "amorphous insulators on GaN and silicon carbide", "design": {"channel": "4H-SiC", "host": "Hf", "guest": "Al", "share": 0.2, "nitrogen": 0.1}, "what": "one cell of amorphous Hf₀.₈Al₀.₂O₁.₆₃N₀.₁₈", "formula": "Al7Hf30N7O60", "method": "Quenched from the melt with the learned potential PET-MAD, which also gave the vibrations, and relaxed with its cell in r²SCAN (our DFT code). The gap with vibrations is from one snapshot, so its difference from the gap at rest is noisy. A gap is at Γ. It passes over one filled level for every 20 anions, and up to as many empty ones that are spread over fewer than ten atoms. The optical permittivity is from r²SCAN in VASP.", "check_against_measurements": {"summary": "Barriers for holes were compared with 18 photoemission values from three groups, mostly of simple oxides on GaN. A change of insulator within one group's values was 0.63 eV off, against 1.03 eV for predicting no change, but among the metal oxides alone it was hardly better than predicting no change. Barriers for electrons failed the same check (1.6 eV off, no better than no change), and oxynitrides, the interface's own dipole and the other properties are unchecked.", "properties": {"barrier for holes": {"bar": "missed, with an error in a change of 0.63 eV, where 0.5 was allowed and predicting no change gives 1.03", "least_change_taken_as_resolved": "0.65 eV"}}, "failed": {"barrier for electrons": "an error in a change of 1.63 eV, against a bar of 0.50 and 1.60 for predicting no change"}}, "known_limit": "Against 12 measured cases on GaN and SiC, ten of this method's conduction edges were within about 0.8 eV, as often high as low. MgO's was about 3 eV too low, and that of an oxide of Al and Ti 1.5 eV too high. So a change in the barrier for electrons between insulators was no better than predicting none.", "caveats": ["By our own rule, a cell is partly crystallised if its cations' strongest Bragg peak is over half a perfect crystal's. Glassy ones have 0.15 to 0.4 of it, and some lie between.", "The hybrid's gaps of these glasses can miss those of real films by about 2 eV either way. Silica's is 9.9 eV against a measured 8.9 (Afanas'ev and Stesmans, 2000), and MgO's barriers on GaN are 2.3 eV for holes and 0.1 for electrons, against a measured 1.2 and 2.8 (Supardan and colleagues, 2019)."], "quench_ps": 13.8, "partly_crystallised": false, "density_g_cm3": 7.956, "optical_permittivity_zz": 3.972, "gap_ev": {"r2scan": 3.924, "hse06": 4.832, "dielectric_dependent_pbe0": 5.593, "dielectric_dependent_pbe0_with_vibrations": 5.35}, "cations": {"Al": {"anions_around": 4.143, "median_bond_angstrom": 1.793}, "Hf": {"anions_around": 6.133, "median_bond_angstrom": 2.111}}, "largest_force_left_ev_angstrom": 0.034, "structure_from_learned_potential": {"lattice_angstrom": [[11.111, 0.0, 0.0], [0.0, 11.111, 0.0], [0.0, 0.0, 11.111]], "sites_fractional": [["O", 0.5757, 0.2196, 0.697], ["O", 0.6068, 0.2692, 0.9853], ["O", 0.465, 0.7693, 0.9034], ["O", 0.052, 0.866, 0.4177], ["O", 0.0717, 0.4932, 0.8127], ["O", 0.4141, 0.4891, 0.9801], ["Hf", 0.5894, 0.4613, 0.987], ["Hf", 0.2041, 0.4861, 0.9746], ["Hf", 0.9063, 0.3132, 0.5868], ["O", 0.6918, 0.6295, 0.6037], ["Hf", 0.3087, 0.0505, 0.9012], ["O", 0.4551, 0.0231, 0.7988], ["N", 0.7858, 0.7072, 0.1943], ["Hf", 0.9613, 0.3296, 0.0989], ["Hf", 0.1585, 0.1125, 0.6041], ["O", 0.5289, 0.1569, 0.4672], ["Hf", 0.6174, 0.6474, 0.1858], ["O", 0.2096, 0.8876, 0.8899], ["O", 0.6432, 0.0216, 0.058], ["O", 0.1998, 0.5017, 0.5636], ["Hf", 0.7281, 0.361, 0.2809], ["Hf", 0.4778, 0.8465, 0.3497], ["Hf", 0.5325, 0.0375, 0.6315], ["O", 0.6228, 0.2135, 0.2428], ["O", 0.6269, 0.6326, 0.013], ["N", 0.6403, 0.9303, 0.2973], ["Hf", 0.5783, 0.9179, 0.8977], ["O", 0.2145, 0.8557, 0.1499], ["O", 0.5969, 0.6913, 0.3848], ["N", 0.0924, 0.2626, 0.2201], ["Al", 0.6784, 0.5764, 0.4558], ["O", 0.8143, 0.5268, 0.3821], ["O", 0.7385, 0.4293, 0.8783], ["O", 0.6099, 0.8725, 0.7266], ["Hf", 0.6928, 0.0857, 0.3876], ["O", 0.853, 0.846, 0.6739], ["Al", 0.8481, 0.7908, 0.8236], ["N", 0.7705, 0.26, 0.4547], ["O", 0.457, 0.7464, 0.1836], ["Al", 0.9634, 0.517, 0.4429], ["O", 0.3732, 0.1994, 0.9823], ["O", 0.0973, 0.2863, 0.6717], ["O", 0.2897, 0.4583, 0.7997], ["Hf", 0.8127, 0.0385, 0.9871], ["Hf", 0.5251, 0.152, 0.0983], ["Hf", 0.2392, 0.2284, 0.1087], ["Al", 0.9849, 0.5946, 0.732], ["O", 0.1615, 0.1204, 0.4181], ["O", 0.3649, 0.9765, 0.333], ["O", 0.0373, 0.5064, 0.0665], ["Hf", 0.9367, 0.6048, 0.1874], ["O", 0.7376, 0.3917, 0.6554], ["Hf", 0.4083, 0.606, 0.8281], ["Hf", 0.8101, 0.8697, 0.2663], ["O", 0.2906, 0.7344, 0.4024], ["N", 0.0117, 0.3568, 0.4288], ["O", 0.358, 0.6874, 0.6752], ["O", 0.5635, 0.5335, 0.7913], ["O", 0.4251, 0.9647, 0.0252], ["O", 0.8728, 0.0312, 0.3615], ["O", 0.9461, 0.5085, 0.6017], ["O", 0.1142, 0.303, 0.9698], ["Hf", 0.3508, 0.7949, 0.0464], ["Al", 0.1707, 0.4269, 0.7014], ["O", 0.5995, 0.4416, 0.4262], ["O", 0.8227, 0.8109, 0.4425], ["O", 0.7028, 0.0784, 0.8454], ["Hf", 0.1405, 0.7731, 0.3033], ["O", 0.2493, 0.4166, 0.1438], ["Al", 0.1018, 0.8456, 0.7745], ["Hf", 0.6179, 0.3074, 0.54], ["O", 0.505, 0.8822, 0.5254], ["O", 0.3378, 0.0911, 0.5796], ["O", 0.8607, 0.2382, 0.2283], ["O", 0.9106, 0.9629, 0.1239], ["O", 0.1708, 0.0689, 0.042], ["O", 0.8801, 0.2178, 0.9799], ["Hf", 0.9213, 0.9435, 0.5338], ["O", 0.7581, 0.865, 0.9272], ["N", 0.7107, 0.0102, 0.553], ["Hf", 0.1702, 0.4067, 0.321], ["O", 0.0925, 0.7107, 0.6823], ["Hf", 0.708, 0.257, 0.8194], ["O", 0.3778, 0.1796, 0.2126], ["O", 0.1872, 0.1222, 0.7898], ["O", 0.3, 0.324, 0.3989], ["O", 0.8818, 0.2353, 0.7514], ["O", 0.9794, 0.0247, 0.8978], ["Hf", 0.9871, 0.1868, 0.3562], ["Hf", 0.2322, 0.6716, 0.5632], ["Hf", 0.3459, 0.1434, 0.3953], ["Hf", 0.0669, 0.9056, 0.0351], ["O", 0.0854, 0.9507, 0.6525], ["Al", 0.7174, 0.5344, 0.7435], ["O", 0.9712, 0.1309, 0.548], ["O", 0.9967, 0.7984, 0.8866], ["O", 0.842, 0.6335, 0.7916], ["O", 0.6059, 0.4651, 0.1794], ["O", 0.0217, 0.7617, 0.1544], ["Hf", 0.6794, 0.8193, 0.5674], ["O", 0.2568, 0.6574, 0.9649], ["Hf", 0.0281, 0.1927, 0.8514], ["N", 0.0662, 0.5934, 0.3351], ["O", 0.8377, 0.4484, 0.1565]]}, "structure_after_r2scan": {"lattice_angstrom": [[10.926, -0.177, -0.125], [-0.177, 11.244, -0.003], [-0.125, -0.003, 11.219]], "sites_fractional": [["O", 0.5791, 0.2127, 0.6977], ["O", 0.611, 0.2703, 0.991], ["O", 0.475, 0.7686, 0.9102], ["O", 0.0248, 0.8627, 0.3492], ["O", 0.0748, 0.4998, 0.8067], ["O", 0.4216, 0.491, 0.9838], ["Hf", 0.5985, 0.462, 0.992], ["Hf", 0.2081, 0.4838, 0.9737], ["Hf", 0.9065, 0.32, 0.5864], ["O", 0.6838, 0.6262, 0.6084], ["Hf", 0.3079, 0.0552, 0.9006], ["O", 0.451, 0.0263, 0.7977], ["N", 0.7981, 0.7064, 0.2142], ["Hf", 0.9585, 0.3271, 0.0989], ["Hf", 0.1553, 0.1176, 0.604], ["O", 0.5249, 0.152, 0.4668], ["Hf", 0.6241, 0.649, 0.1926], ["O", 0.2115, 0.8901, 0.8832], ["O", 0.6472, 0.0269, 0.0629], ["O", 0.2058, 0.5076, 0.5642], ["Hf", 0.7269, 0.3618, 0.2858], ["Hf", 0.4793, 0.8448, 0.346], ["Hf", 0.524, 0.0327, 0.6309], ["O", 0.6181, 0.211, 0.2473], ["O", 0.6456, 0.6301, 0.0239], ["N", 0.6465, 0.9227, 0.3028], ["Hf", 0.5785, 0.9247, 0.8946], ["O", 0.2216, 0.8609, 0.1428], ["O", 0.5932, 0.6878, 0.3925], ["N", 0.0921, 0.2618, 0.2198], ["Al", 0.6677, 0.5688, 0.4624], ["O", 0.803, 0.5178, 0.3918], ["O", 0.7435, 0.4268, 0.8794], ["O", 0.5984, 0.877, 0.724], ["Hf", 0.6845, 0.0835, 0.3813], ["O", 0.8357, 0.8506, 0.686], ["Al", 0.8421, 0.7874, 0.8282], ["N", 0.7672, 0.2614, 0.4564], ["O", 0.4589, 0.7445, 0.1821], ["Al", 0.9619, 0.5174, 0.4352], ["O", 0.3746, 0.2025, 0.9846], ["O", 0.1011, 0.2916, 0.6726], ["O", 0.2941, 0.4594, 0.8023], ["Hf", 0.8166, 0.0346, 0.9949], ["Hf", 0.5254, 0.1506, 0.0986], ["Hf", 0.2394, 0.2287, 0.1086], ["Al", 0.9879, 0.5994, 0.7262], ["O", 0.1551, 0.1161, 0.4188], ["O", 0.3682, 0.9743, 0.3304], ["O", 0.0383, 0.4957, 0.0586], ["Hf", 0.9409, 0.6026, 0.1725], ["O", 0.7375, 0.3936, 0.6558], ["Hf", 0.4143, 0.6074, 0.834], ["Hf", 0.8365, 0.8669, 0.285], ["O", 0.2841, 0.7395, 0.4054], ["N", 0.0122, 0.3599, 0.4261], ["O", 0.3713, 0.6854, 0.678], ["O", 0.57, 0.5377, 0.8029], ["O", 0.428, 0.9685, 0.0209], ["O", 0.8657, 0.0392, 0.3713], ["O", 0.951, 0.5142, 0.5949], ["O", 0.1165, 0.3014, 0.9686], ["Hf", 0.356, 0.797, 0.0441], ["Al", 0.1733, 0.4328, 0.7004], ["O", 0.5845, 0.4351, 0.4335], ["O", 0.8224, 0.8199, 0.4635], ["O", 0.7043, 0.0763, 0.8509], ["Hf", 0.1444, 0.7685, 0.2845], ["O", 0.2541, 0.4154, 0.1435], ["Al", 0.0981, 0.8522, 0.7675], ["Hf", 0.6147, 0.3028, 0.5419], ["O", 0.4993, 0.8787, 0.5222], ["O", 0.3342, 0.0858, 0.5776], ["O", 0.8557, 0.2376, 0.2278], ["O", 0.9194, 0.9549, 0.125], ["O", 0.1719, 0.0696, 0.0379], ["O", 0.8794, 0.214, 0.9776], ["Hf", 0.8865, 0.9679, 0.557], ["O", 0.7554, 0.8637, 0.9299], ["N", 0.7067, 0.0147, 0.5578], ["Hf", 0.1735, 0.4057, 0.3178], ["O", 0.0974, 0.718, 0.6777], ["Hf", 0.7103, 0.2536, 0.8251], ["O", 0.3756, 0.174, 0.2128], ["O", 0.1865, 0.1247, 0.7876], ["O", 0.2993, 0.3178, 0.3959], ["O", 0.8814, 0.2379, 0.7501], ["O", 0.9773, 0.025, 0.8969], ["Hf", 0.9843, 0.1903, 0.3575], ["Hf", 0.2403, 0.6753, 0.5666], ["Hf", 0.3413, 0.1373, 0.3922], ["Hf", 0.07, 0.9032, 0.0278], ["O", 0.0743, 0.9577, 0.65], ["Al", 0.7192, 0.5297, 0.7454], ["O", 0.9685, 0.1432, 0.5506], ["O", 0.9962, 0.8014, 0.8789], ["O", 0.8449, 0.6326, 0.7895], ["O", 0.6073, 0.468, 0.1868], ["O", 0.0371, 0.7438, 0.1206], ["Hf", 0.6679, 0.8095, 0.5712], ["O", 0.2631, 0.6556, 0.9655], ["Hf", 0.0278, 0.192, 0.8504], ["N", 0.0632, 0.5894, 0.3211], ["O", 0.8383, 0.4448, 0.1594]]}, "run_times": ["r²SCAN and HSE06 on the channel's crystal in our DFT code (8 atoms): 8 s on 16 vCPUs (Intel Xeon).", "melt, quench and vibrations of the glass with PET-MAD, 6 runs (104 atoms): 1,847 to 2,560 s each on 4 vCPUs (AMD EPYC).", "r²SCAN relaxation of the glass in our DFT code, 6 runs (104 atoms): 311 to 890 s each on 16 vCPUs (Intel Xeon).", "levels of the glass in our DFT code, once with HSE06 and twice with dielectric-dependent PBE0, 6 runs (104 atoms): 558 to 690 s each on 16 vCPUs (Intel Xeon).", "melt and quench of the insulator on the channel with PET-MAD, 10 runs (278 atoms): 797 to 2,827 s each on 16 vCPUs (AMD EPYC, Intel Xeon).", "r²SCAN relaxation of the stack in our DFT code, 10 runs (374 atoms): 244 to 750 s each on 16 vCPUs (Intel Xeon)."]}